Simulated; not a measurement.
{"formula": "BaPdS2", "space_group": "Cmcm", "property": "point defect", "of": {"defect": "Ba vacancy"}, "method": {"name": "HSE06 supercell at one k-point, with the atoms held where r²SCAN+rVV10 left them after a search in PBEsol, and corrected for its size", "program": "VASP 6.6.1, with our DFT code for the band gap and the permittivities, and pydefect 0.10.1 for the correction", "known_error": "This sort of defect wasn't checked systematically, but donors' levels deeper than 0.1 eV were 0.3 eV from measured ones on average, and anion vacancies' 0.5 eV."}, "notes": ["At a charge of 0 or above, the vacancy's holes can bond the anions around it in many ways. So further starting structures brought those anions together, or moved one towards the empty site. The most promising new structures, if any, were also relaxed in r²SCAN+rVV10, and count where it finds them clearly lower. A still lower one isn't ruled out.", "Only the nearest neighbours are listed, so longer bonds may be left out."], "caution": "Some of these results are doubtful; see the notes after them.", "structure": {"cell": {"a": 6.782, "b": 10.663, "c": 5.6}, "sites": [["Ba", "4c", 0, 0.3496, 0.25], ["Pd", "4a", 0, 0, 0], ["S", "8g", 0.2374, 0.0965, 0.25]], "relaxed_in": "r²SCAN+rVV10", "starting_structure": "a calculated one from the Materials Project"}, "values": {"host_band_gap_eV": 1.19, "stable_charges": [0, -2], "transition_levels": [{"charges": "0/-2", "above_valence_band_eV": 0.61, "below_conduction_band_eV": 0.59}]}, "ground_state": {"method": "r²SCAN+rVV10", "program": "our DFT code", "energy_above_hull_meV_per_atom": 15, "magnetic_order": "none"}, "notes_on_the_results": {"notes": ["Charges from +2 to −2 were calculated, in a supercell of 48 atoms whose images lie 10.7 Å apart. There, at one mean-value k-point, away from Γ, VASP relaxed 21 defect structures with PBEsol, and then, with r²SCAN+rVV10, the best at each charge that the defect held. A relaxation stops, often at its first step in the second functional, once it is predicted to gain under 4 meV more in the first or 8 meV in the second, and that gain is counted. One that runs out of steps may have up to 50 meV left. The size correction (after Kumagai and Oba) uses a static permittivity of 10 to 27 by axis, from our DFT code's perturbation theory with r²SCAN. That functional gives this crystal a direct gap of only 0.32 eV, so the permittivity is a rough one, from a coarse k-mesh that avoids the points of high symmetry.", "VASP then ran HSE06 on two of the defect's structures and on the perfect cell, with the atoms held. Those are the states that were stable in r²SCAN or might become so, and the hybrid hasn't tested any other charge. The valence-band top is the perfect cell's highest level, moved by r²SCAN's step from its k-point to the true top, and the gap of 1.2 eV is HSE06's by our DFT code.", "As the Fermi level rises through the gap, the defect's charge goes from 0 to −2. (0/−2) lies 0.61 eV above the valence-band top and 0.59 eV below the conduction-band bottom. It takes more than one electron at once (negative U), and there the charge −1 lies 0.44 eV higher by a hydrogen-like estimate. No positive state was found to be stable in the gap.", "Counting from the valence-band top, the study from r²SCAN+rVV10's energies, in the same gap, has (0/−2) at 0.54 eV.", "At a charge of −2, its 8 nearest S (at first 3.14 to 3.37 Å away) move about 0.05 Å outwards. At a charge of 0, one S atom nearby moves 1.2 Å towards the site, and then has 1 S at 2.03 Å and 2 Pd at 2.37 Å, while one other S atom moves 0.7 Å towards the site.", "The remaining notes are on the crystal's structure and ground state.", "In r²SCAN+rVV10, a gap as narrow as this crystal's is often half the real one, or less."]}, "run_times": {"this_property": ["Our DFT code, r²SCAN single point, 2 runs (8 atoms): 9 s (48 k-points) and 11 s (192 k-points) on 4 vCPUs (AMD EPYC).", "Our DFT code, r²SCAN single point with band energies, 3 runs (8 atoms): from 6 s (105 k-points, bands at 4 k-points) to 20 s (120 k-points, bands at 108 k-points) on 4 vCPUs (AMD EPYC), summing to 37 s.", "Our DFT code, HSE06 single point with band energies (8 atoms, 105 k-points, bands at 1 k-point): 78 s on 16 vCPUs (AMD EPYC).", "Our DFT code, r²SCAN DFPT permittivity and Born charges with their ground state (8 atoms, 48 k-points): 3.3 min on 4 vCPUs (AMD EPYC).", "Our DFT code, r²SCAN DFPT Γ-point phonons with their ground state (8 atoms, 48 k-points): 5.0 min on 16 vCPUs (AMD EPYC).", "pydefect, finite-size charge corrections, 13 runs: 2 to 3 s each on 4 vCPUs, summing to 31 s.", "Its runs, timed or not, include those on the perfect crystal, and the semilocal search for the defect's structures."]}}